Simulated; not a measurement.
{"formula": "Ba2YTaO6", "space_group": "Fm-3m", "property": "thermal expansion", "method": {"name": "harmonic phonons by finite displacements in r²SCAN", "program": "Our DFT code for the forces and phonopy 4.13 for the interpolation, with our own scripts for the force constants and sums", "known_error": "In our tests of r²SCAN, 11 of 136 crystals with a measured structure had an imaginary mode, and in 7 crystals whose lowest mode was at 20i to 73i cm⁻¹, VASP's lay within 9 cm⁻¹ of it."}, "notes": ["The values leave out spin–orbit coupling.", "The remaining notes are on the crystal's structure and ground state.", "In a wide-gap oxide of Ti, V, Nb, Ta, Mo or W, the gap in r²SCAN is typically 0 to 15% below the measured edge of absorption, by our tests."], "caution": "Some of these results are doubtful; see the notes after them.", "values": {"mean_linear_expansion_at_300_K_1e-6_per_K": null}, "structure": {"cell": {"a": 8.458}, "sites": [["Ba", "8c", 0.25, 0.25, 0.25], ["Y", "4a", 0, 0, 0], ["Ta", "4b", 0.5, 0.5, 0.5], ["O", "24e", 0.2643, 0, 0]], "relaxed_in": "r²SCAN", "starting_structure": "a calculated one from the Materials Project"}, "ground_state": {"method": "r²SCAN", "program": "our DFT code", "energy_above_hull_meV_per_atom": 0, "magnetic_order": "none"}, "notes_on_the_results": {"notes": ["No expansion was calculated, since the quasi-harmonic approximation needs every phonon to be real.", "There are imaginary modes at 2 of the 8 wavevectors that were calculated. The lowest calculated mode is 74i cm⁻¹ at Γ. It has 100% of its kinetic energy on O. O moves furthest. So the crystal would distort at 0 K, unless zero-point motion prevents it. Heat can make such a structure stable, which harmonic phonons can't show."]}, "run_times": {"this_property": ["Our DFT code, r²SCAN single point, 13 runs: from 8 s (10 atoms, 4×4×4 k-mesh) to 24 s (20 atoms, 32 k-points) on 4 vCPUs (AMD EPYC), summing to 4.0 min.", "Our DFT code, r²SCAN single point, 25 runs (40 atoms, 16 k-points): 10 to 19 s each on 16 vCPUs (AMD EPYC), summing to 6.7 min.", "Our DFT code, r²SCAN DFPT permittivity and Born charges with their ground state (10 atoms, 4×4×4 k-mesh, further k-points of its own for the field's response): 17 s on 4 vCPUs (AMD EPYC).", "phonopy, phonon spectrum and thermal properties from given force constants (10 atoms): 2 s on 4 vCPUs (Intel Xeon).", "phonopy, phonon density of states from given force constants (10 atoms): 3 s on 4 vCPUs (Intel Xeon).", "Together these used 2.1 vCPU-hours."]}}